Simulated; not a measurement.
{"formula": "Mg2Si", "space_group": "P4/nmm", "property": "relaxed structure and formation energy", "method": {"name": "r²SCAN", "program": "dft", "known_error": "On alloys and other crystals with few anions or none in our tests, it missed measured formation enthalpies by 0.05 eV per atom and volumes by 1.5% on average. Its competing phases and elements may have used any of our builds. Put on one zero, their energies agreed within 0.13 meV per atom in nine of ten, but about one magnetic run in fifty ended in another state."}, "notes": ["A learned potential took the relaxation's first steps, and DFT finished it. No distortion of lower symmetry was looked for, except any that an order of spins or orbitals brings, so the crystal may be unstable against one.", "The hull is built from a list of measured and predicted phases of these elements, in the same method. Most of those were relaxed by a learned potential and then loosely by DFT, which in a few left the potential's cell as it was.", "The states at the Fermi level are averaged over about 0.1 eV.", "A label such as Mg1 counts that element's sites, in the structure's order.", "The formation energy is relative to hcp Mg and diamond Si.", "The relaxed crystal is itself among the listed phases, one from the Materials Project."], "values": {"formation_energy_eV_per_atom": -0.076, "energy_above_hull_meV_per_atom": 128, "cohesive_energy_eV_per_atom": 2.77, "band_gap_eV": 0.0, "states_at_fermi_level_per_eV_per_atom": 0.28, "unenhanced_sommerfeld_coefficient_mJ_per_K2_per_mol_of_atoms": 0.65, "density_g_per_cm3": 2.13, "volume_Å3_per_atom": 19.93, "magnetic_order": "none", "dimensions_of_bonding": 3, "is_polar": false, "nearest_neighbours_Å": {"Mg–Si": 2.67}, "neighbours": {"Mg1": "4 Si at 2.72 Å and 8 Mg (4 at 2.95 and 4 at 3.23 Å)", "Mg2": "5 Si (1 at 2.67 and 4 at 3.04 Å) and 4 Mg at 3.23 Å", "Si": "9 Mg (1 at 2.67, 4 at 2.72 and 4 at 3.04 Å)"}, "lowest_mixture_of_other_formulas": [{"formula": "Mg9Si5", "space_group": "P6_3/m", "share_of_atoms": 0.933, "formation_energy_eV_per_atom": -0.127, "structure_is_from": "the Materials Project"}, {"formula": "Mg", "share_of_atoms": 0.067}], "energy_above_that_mixture_meV_per_atom": 42}, "measured": ["Measured on Mg2Si (Fm-3m): band gap 0.77 eV (extrapolated to 0 K).", "Measured on Mg2Si (antifluorite, Fm-3m): band gap 0.77 eV (0 K).", "Measured on Mg2Si (Fm-3m): density 1.99 g/cm³ (300 K).", "Measured on Mg2Si (cubic, Fm-3m): density 1.94 g/cm³ (298 K).", "Measured on Mg2Si (phase not stated): density 2 g/cm³ (293 K, approximate value, cubic crystals).", "Measured on Mg2Si (Fm-3m): formation enthalpy -67 kJ/mol.", "Measured on Mg2Si (Fm-3m): formation enthalpy -67 kJ/mol, or -0.23 eV/atom.", "Measured on Mg2Si (Fm-3m): volume 21.34 Å³/atom (diffraction)."], "structure": {"origin_choice": 2, "cell": {"a": 4.171, "c": 6.874}, "sites": [["Mg", "2a", 0.75, 0.25, 0], ["Mg", "2c", 0.25, 0.25, 0.3582], ["Si", "2c", 0.25, 0.25, 0.7463]], "relaxed_in": "r²SCAN", "before_relaxation": {"source": "a calculated one from the Materials Project", "space_group": "P4/nmm", "origin_choice": 2, "cell": {"a": 4.193, "c": 6.872}, "sites": [["Mg", "2a", 0.75, 0.25, 0], ["Mg", "2c", 0.25, 0.25, 0.3579], ["Si", "2c", 0.25, 0.25, 0.7459]]}}, "notes_on_the_results": {"notes": ["The crystal lies 128 meV per atom above another structure of this formula, a measured one (COD 1537740) in space group Fm-3m. That structure has a formation energy of −0.204 eV per atom and 21.2 Å³ per atom, and is listed with 3 atoms in its primitive cell. On its own mesh of k-points, that structure's gap is 0.5 eV in r²SCAN (a full calculation, which looks between those k-points, may find it up to 1 eV narrower, or closed).", "No moments survive from a start with parallel spins. The first, coarse run had moments, which died in the relaxation.", "Its electrons could fill whole bands, but these overlap the next by at least 1.44 eV."]}, "run_times": {"relaxation_and_ground_state": ["The learned potential PET-MAD, first guess at the structure, which DFT may not use (6 atoms): 11 s on 4 vCPUs (AMD EPYC).", "r²SCAN single point, 4 runs (6 atoms): from 6 s (294 k-points, light settings) to 9 s (720 k-points) on 4 vCPUs (AMD EPYC), summing to 30 s.", "r²SCAN relaxation, 2 runs (6 atoms, 384 k-points, spin-polarised, 4 steps): 7 to 12 s each on 16 vCPUs (AMD EPYC).", "r²SCAN single point with band energies (6 atoms, 384 k-points, bands at 186 k-points): 10 s on 4 vCPUs (AMD EPYC).", "Together these used 8.5 vCPU-minutes."]}}